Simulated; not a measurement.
{"formula": "YRh4ZnGa2", "space_group": "P4/mmm", "property": "plasma frequency and Fermi velocity", "method": {"name": "r²SCAN", "program": "The DFT code and BoltzTraP2 26.3.1", "known_error": "In our tests on 28 metals, its plasma frequencies missed the measured ones by 13% in the median and were mostly too high, most of all in the magnets Fe and FeSn, at 1.7 and 2.6 times the measured."}, "notes": ["BoltzTraP2 interpolated the bands from 396 irreducible k-points. The sums over the Fermi surface are at 300 K, without spin–orbit coupling. The plasma frequency is Drude's, unscreened. All electrons are taken to have one mean free path λ, which isn't calculated. Correlations that make electrons heavier are left out."], "structure": {"cell": {"a": 4.35, "c": 6.283}, "sites": [["Y", "1a", 0, 0, 0], ["Rh", "4i", 0, 0.5, 0.2709], ["Zn", "1d", 0.5, 0.5, 0.5], ["Ga", "1b", 0, 0, 0.5], ["Ga", "1c", 0.5, 0.5, 0]], "relaxed_in": "r²SCAN", "starting_structure": "a calculated one from the Open Quantum Materials Database"}, "values": {"plasma_frequency_eV": 3.6, "rms_fermi_velocity_1e5_m_per_s": 6.15, "resistivity_times_mean_free_path_1e-16_ohm_m2": 26.2, "lowest_plasma_frequency_eV": 3.52, "highest_plasma_frequency_eV": 3.65, "resistivity_times_mean_free_path_along_best_axis_1e-16_ohm_m2": 25.7, "resistivity_times_mean_free_path_along_worst_axis_1e-16_ohm_m2": 27.3}, "ground_state": {"method": "r²SCAN", "program": "dft", "energy_above_hull_meV_per_atom": 30, "magnetic_order": "none"}, "notes_on_the_results": {"notes": ["The plasma frequency is 3.65 eV in the ab plane and 3.52 along c, with a root mean square of 3.60. On their own k-mesh, these sums have 0.19 states per eV and atom at the Fermi level.", "The resistivity times λ is 25.7 × 10⁻¹⁶ Ω m² in the ab plane and 27.3 along c, with a harmonic mean of 26.2."]}, "run_times": {"this_property": ["r²SCAN single point with band energies, 2 runs (8 atoms, 392 k-points): 14 s (bands at 75 k-points) and 16 s (bands at 168 k-points) on 4 vCPUs (Intel Xeon).", "r²SCAN single point with band energies, 3 runs (8 atoms, 392 k-points): from 10 s (bands at 396 k-points) to 13 s (bands at 320 k-points) on 16 vCPUs (AMD EPYC), summing to 34 s.", "BoltzTraP2, band interpolation and Boltzmann transport, 3 runs (8 atoms, 7 bands): from 11 s (75 irreducible k-points) to 14 s (396 irreducible k-points) on 4 vCPUs (AMD EPYC), summing to 37 s.", "Together these used 14 vCPU-minutes."]}}